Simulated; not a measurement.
{"formula": "CuNi9O10", "space_group": "P-1", "property": "lattice thermal conductivity", "of": {"temperature_K": 600}, "method": {"name": "the phonons' Boltzmann equation with three-phonon, four-phonon and isotope scattering but none by spins, and wave-like tunnelling between branches, on forces from r²SCAN+U", "program": "The DFT code, phono3py 4.13 and FourPhonon 1.3, with our own scripts for the force constants", "known_error": "In our test of r²SCAN near 300 K on 7 crystals with such strongly damped phonons, it was typically a factor of 1.4 from the measured value, and mostly too low. None of those was a metal or a magnet, or held hydrogen."}, "notes": ["The crystal is taken as perfectly ordered, and any mixing of its elements on one kind of site, as in a solid solution, would usually lower the conductivity, and greatly if their masses differ widely.", "The conductivity is a mean over directions, for the perfect lattice as it is at 0 K, whether or not that survives to this temperature.", "The force constants were fitted to the forces in 142 randomly displaced supercells, with Born charges found by perturbation theory with PBEsol+U, on the crystal as relaxed in that, with a U of 7 eV on Cu and 6.2 eV on Ni.", "The forces are those of the ferrimagnetic state that was calculated, at 0 K. Heat that the spins carry is left out, and so is their scattering of phonons. That scattering would lower the lattice's part, above all where the spins are disordered. In our test at 300 K, MnF₂, MnO and MnTe, and NiO and Fe₂O₃ with a U, came out at 0.7 to 1.4 times their measured conductivities, but Cr₂O₃ at 3.4 times.", "The strongest bonds set the cubic forces' share, which says little of a loosely held atom.", "The carriers' medians are weighted by the heat that each mode carries, and that of the free path needn't be the product of the other two. These medians follow whichever modes still carry the heat, so more scattering can raise them.", "Branches are counted from the lowest at each wavevector.", "The phonons' mesh has 343 wavevectors, and a listed mode's share of the heat is that of all its equivalent wavevectors together. The modes nearest Γ also stand for the longer waves that the mesh misses, so their shares, and those of the lowest frequencies, depend on the mesh.", "Tunnelling between branches is in the conductivity, and is left out of the shares of the heat and of the medians.", "This cell is nearly made up of copies of a smaller one, whose branches it folds together, so tunnelling's share isn't settled. In our test, on structures that a learned potential relaxed and with its forces, practically pure MgO, Si and AlN in cells of 16 to 64 atoms got 11 to 25% less conductivity than in their own cells, and up to 22% of it counted as tunnelling, against under 1%.", "An element's sites are numbered in the order in which the structure lists them.", "The heat capacity and the diffusivity too are the vibrations' alone.", "Wavevectors q are in the reciprocal axes of the conventional cell.", "The remaining notes are on the crystal's structure and ground state.", "r²SCAN binds monovalent Cu in oxides too weakly against divalent Cu and the metal, by about 0.1 eV for each Cu atom in our test against measurement. So it makes Cu₂O unstable against CuO and Cu, though the real one is stable.", "r²SCAN+U can choose the wrong magnetic order, or give one to a crystal that really has none."], "caution": "Some of these results are doubtful; see the notes after them.", "values": {"conductivity_W_per_m_K": 5.9, "conductivity_by_axis_W_per_m_K": {"a": 6.4, "b": 6.1, "c": 5.6}, "principal_conductivities_W_per_m_K": [5.3, 5.5, 6.8], "isotopically_pure_conductivity_W_per_m_K": 5.9, "conductivity_in_100_nm_grains_W_per_m_K": 4.8, "conductivity_by_axis_within_one_100_nm_grain_W_per_m_K": {"a": 5.2, "b": 4.8, "c": 4.7}, "frequency_below_which_heat_is_carried_in_100_nm_grains_cm-1": {"50%": 114, "90%": 249}, "percent_of_heat_by_the_lowest_three_branches_in_100_nm_grains": 63, "lattice_thermal_diffusivity_mm2_per_s": 1.4, "isochoric_heat_capacity_MJ_per_m3_K": 4.27, "heat_carriers": {"median_free_path_nm": 17, "median_speed_km_per_s": 3.5, "median_lifetime_ps": 4.1, "percent_of_heat_capacity_that_carries_half_the_heat": 0.82}, "frequency_below_which_heat_is_carried_cm-1": {"50%": 94, "90%": 230}, "percent_of_heat_by_frequency_cm-1": {"0 to 50": 15, "50 to 100": 37, "100 to 150": 23, "150 to 200": 9, "200 to 250": 8, "250 to 300": 3, "over 300": 4}, "percent_of_heat_by_branch": {"1": 23, "2": 24, "3": 24, "4": 4, "5": 3, "6": 1, "7 to 60": 21}, "modes_that_carry_the_most_heat": [{"branch": 3, "at": "q = (0, 1/7, −1/7)", "equivalent_wavevectors": 2, "frequency_cm-1": 68, "speed_km_per_s": 6.8, "lifetime_ps": 19, "percent_of_heat": 4.1}, {"branch": 1, "at": "q = (1/7, −1/7, 0)", "equivalent_wavevectors": 2, "frequency_cm-1": 40, "speed_km_per_s": 3.6, "lifetime_ps": 44, "percent_of_heat": 3.2}, {"branch": 1, "at": "q = (0, 1/7, 0)", "equivalent_wavevectors": 2, "frequency_cm-1": 31, "speed_km_per_s": 3.5, "lifetime_ps": 43, "percent_of_heat": 2.6}, {"branch": 3, "at": "q = (1/7, 0, 0)", "equivalent_wavevectors": 2, "frequency_cm-1": 68, "speed_km_per_s": 6.8, "lifetime_ps": 10, "percent_of_heat": 2.6}, {"branch": 1, "at": "q = (1/7, −1/7, 1/7)", "equivalent_wavevectors": 2, "frequency_cm-1": 46, "speed_km_per_s": 3.5, "lifetime_ps": 34, "percent_of_heat": 1.9}, {"branch": 3, "at": "q = (0, 1/7, 0)", "equivalent_wavevectors": 2, "frequency_cm-1": 59, "speed_km_per_s": 6.6, "lifetime_ps": 7.7, "percent_of_heat": 1.6}, {"branch": 3, "at": "q = (0, 0, 1/7)", "equivalent_wavevectors": 2, "frequency_cm-1": 53, "speed_km_per_s": 6.9, "lifetime_ps": 6.2, "percent_of_heat": 1.2}, {"branch": 2, "at": "q = (0, 0, 1/7)", "equivalent_wavevectors": 2, "frequency_cm-1": 29, "speed_km_per_s": 3.9, "lifetime_ps": 18, "percent_of_heat": 1.2}], "heat_capacity_weighted_anharmonic_linewidth_percent_of_frequency": 5.0, "cubic_forces_at_classical_thermal_displacements_percent_of_harmonic": 25, "four_phonon_percent_of_heat_carrying_phonons_scattering": 15, "tunnelling_percent_of_conductivity": null}, "structure": {"cell": {"a": 5.111, "b": 5.928, "c": 6.589, "alpha": 102.6, "beta": 97.57, "gamma": 105.79}, "sites": [["Cu", "1a", 0, 0, 0], ["Ni", "1c", 0, 0.5, 0], ["Ni", "2i", 0.2, 0.9004, 0.4004], ["Ni", "2i", 0.2018, 0.4017, 0.3992], ["Ni", "2i", 0.3971, 0.2959, 0.8013], ["Ni", "2i", 0.4002, 0.796, 0.7998], ["O", "2i", 0.0973, 0.4475, 0.6988], ["O", "2i", 0.1001, 0.9492, 0.7015], ["O", "2i", 0.2918, 0.8568, 0.097], ["O", "2i", 0.3158, 0.3713, 0.1069], ["O", "2i", 0.4986, 0.2472, 0.4988]], "relaxed_in": "r²SCAN+U (U = 2.4 eV on Ni)", "starting_structure": "a calculated one from the Materials Project"}, "ground_state": {"method": "r²SCAN+U", "program": "dft", "energy_above_hull_meV_per_atom": 26, "magnetic_order": "ferrimagnetic", "kind_of_order_is_decided_in_this_method": false}, "notes_on_the_results": {"notes": ["The direction of the lowest principal value lies 30° from the normal to a and c.", "The conductivity would be 16% higher without four-phonon scattering, and unchanged in the relaxation-time approximation.", "Our own correction for the longest sound waves, which phono3py's mesh samples poorly, gives 11% of the conductivity.", "The grains' walls are taken to scatter every phonon. The conductivity in grains includes 1.2 W/(m K) of tunnelling, which was calculated again with the walls' scattering added to the modes' widths. The values by axis within one grain include tunnelling.", "Tunnelling isn't calculated again for the mean values without four-phonon scattering and with one isotope of each element, but is held at 1.2 W/(m K).", "By the fitted force constants, the lowest optical mode at Γ is 159 cm⁻¹, moving the atoms mostly along b, with 49% of its kinetic energy on Ni (18% on Ni2 and 15% on Ni1) and 43% on Cu; and the lowest mode of the waves that double the cell, at q = (0, 1/2, 1/2), is 84 cm⁻¹, with 60% of its kinetic energy on Ni (26% on Ni2 and 24% on Ni4) and 40% on O (21% on O2). A mode can be low because its atoms are heavy, so these shares needn't show which atom is held most loosely. But a separate calculation by frozen waves gave 65 cm⁻¹ for the lowest mode of the waves that double the cell. So at least one of the two calculations is off there, and the conductivity may be too.", "At 600 K its phonons are strongly damped. Heat then also shifts their frequencies, which is left out, and can change the value by a third or more.", "A separate calculation of its harmonic spectrum, by frozen waves, found no imaginary mode at its own wavevectors.", "The remaining notes are on the crystal's structure and ground state.", "The magnetic order is undecided, since the lowest states are too close to rank with confidence.", "The gap depends on the order: in r²SCAN+U and on the same k-points, another state, with opposed spins and no net moment, has a gap that is 0.06 eV wider.", "The crystal has moments on Cu, which has no U, and in our tests on such compounds the gap in r²SCAN+U was typically a third of HSE06's."]}, "run_times": {"this_property": ["Drawing of randomly displaced supercells: 4 s on 4 vCPUs (AMD EPYC).", "r²SCAN+U single point, 146 runs (spin-polarised): from 17 s (60 atoms, 2×2×2 k-mesh) to 4.8 min (100 atoms, 12 k-points) on 16 vCPUs, summing to 3.0 h.", "PBEsol+U single point, 4 runs (20 atoms, spin-polarised): from 23 s (36 k-points, light settings) to 47 s (60 k-points) on 4 vCPUs (Intel Xeon), summing to 2.1 min.", "PBEsol+U single point (20 atoms, 240 k-points, spin-polarised): 33 s on 16 vCPUs (Intel Xeon).", "PBEsol+U search for the lowest filling of the orbitals, 2 runs (20 atoms, 18 k-points, spin-polarised, light settings): 33 to 43 s each on 4 vCPUs (Intel Xeon).", "PBEsol+U relaxation (20 atoms, 60 k-points, spin-polarised, 5 steps): 16 s on 16 vCPUs (AMD EPYC).", "PBEsol+U single point with band energies, 3 runs (20 atoms, 240 k-points, spin-polarised): from 21 s (bands at 30 k-points) to 56 s (bands at 45 k-points) on 16 vCPUs, summing to 1.8 min.", "PBEsol+U DFPT permittivity and Born charges with their ground state (20 atoms, 144 k-points, further k-points of its own for the field's response, spin-polarised): 2.1 min on 16 vCPUs (AMD EPYC).", "phono3py and FourPhonon, phonon Boltzmann transport with three-phonon scattering and randomly sampled four-phonon processes, after a fit of force constants to given forces (20 atoms, 343 three-phonon q-points): 13 min on 16 vCPUs (AMD EPYC).", "Together these used 52 vCPU-hours."]}}